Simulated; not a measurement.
{"series": "Permittivity and gap: Ruddlesden–Popper Sr₄Hf₃O₁₀, as a (001) film under biaxial strain", "what_changes": "the strain", "about": "These values are gathered from the members' own records, and the series may have further members that aren't given here. A pair of members is compared in the methods that have both. The methods disagree on it if two put it in opposite orders, each by more than any stated margin, and it's otherwise too close to tell if one is within that margin. Signs are counted likewise. A percentage is null where the mean size is within the margin. Agreement between methods doesn't show that they're right.", "quantities": [{"quantity": "1000 over the static permittivity normal to the film", "methods_and_checks": ["DFT in VASP at 0 K, in small ordered cells, from structures that the learned potential PET-MAD proposed. Each functional has its own relaxations. A ferroelectric cell's permittivity is that of one frozen domain. So a dopant or strain that makes it more polar can lower it here, and yet raise it at room temperature, by bringing the Curie point nearer. No such permittivity has a check against measurements. Of the checks against measurements that bear on such cells, r²SCAN+rVV10 passed 2 and missed 1, as the members' records say."], "members": [{"member": "−2%", "note": "Its own record lists a doubt.", "r²SCAN+rVV10": 54.4, "PBEsol": 50.4, "LDA": 53.5}, {"member": "0%", "note": "Its own record lists a doubt.", "r²SCAN+rVV10": 52.9, "PBEsol": 49.6, "LDA": 52.0}, {"member": "+2%", "note": "Its own record lists a doubt.", "r²SCAN+rVV10": 55.8, "PBEsol": 53.1, "LDA": 56.2}], "agreement": {"margin": 0.6, "all methods": {"on_each_member's_sign": {"agree": 3, "disagree": 0}, "on_each_pair's_order": {"agree": 3, "disagree": 0}}, "PBEsol against r²SCAN+rVV10": {"on_each_member's_sign": {"agree": 3, "disagree": 0}, "on_each_pair's_order": {"agree": 3, "disagree": 0}, "mean_difference": -3.33, "mean_absolute_difference_as_percent_of_the_mean_size": 6.1, "mean_absolute_difference_in_changes_between_members_as_percent_of_their_mean_size": 44.8}, "LDA against r²SCAN+rVV10": {"on_each_member's_sign": {"agree": 3, "disagree": 0}, "on_each_pair's_order": {"agree": 3, "disagree": 0}, "mean_difference": -0.467, "mean_absolute_difference_as_percent_of_the_mean_size": 1.3, "mean_absolute_difference_in_changes_between_members_as_percent_of_their_mean_size": 44.8}}}, {"quantity": "1000 over the mean static permittivity", "methods_and_checks": ["DFT in VASP at 0 K, in small ordered cells, from structures that the learned potential PET-MAD proposed. Each functional has its own relaxations. A ferroelectric cell's permittivity is that of one frozen domain. So a dopant or strain that makes it more polar can lower it here, and yet raise it at room temperature, by bringing the Curie point nearer. No such permittivity has a check against measurements. Of the checks against measurements that bear on such cells, r²SCAN+rVV10 passed 2 and missed 1, as the members' records say."], "members": [{"member": "−2%", "note": "Its own record lists a doubt.", "r²SCAN+rVV10": 39.2, "PBEsol": 36.4, "LDA": 37.9}, {"member": "0%", "note": "Its own record lists a doubt.", "r²SCAN+rVV10": 40.1, "PBEsol": 38.0, "LDA": 40.9}, {"member": "+2%", "note": "Its own record lists a doubt.", "r²SCAN+rVV10": 26.7, "PBEsol": 28.8, "LDA": 32.8}], "agreement": {"margin": 0.5, "all methods": {"on_each_member's_sign": {"agree": 3, "disagree": 0}, "on_each_pair's_order": {"agree": 3, "disagree": 0}}, "PBEsol against r²SCAN+rVV10": {"on_each_member's_sign": {"agree": 3, "disagree": 0}, "on_each_pair's_order": {"agree": 3, "disagree": 0}, "mean_difference": -0.933, "mean_absolute_difference_as_percent_of_the_mean_size": 6.6, "mean_absolute_difference_in_changes_between_members_as_percent_of_their_mean_size": 36.6}, "LDA against r²SCAN+rVV10": {"on_each_member's_sign": {"agree": 3, "disagree": 0}, "on_each_pair's_order": {"agree": 3, "disagree": 0}, "mean_difference": 1.87, "mean_absolute_difference_as_percent_of_the_mean_size": 7.7, "mean_absolute_difference_in_changes_between_members_as_percent_of_their_mean_size": 55.2}}}, {"quantity": "the permittivity between fields of ±1 MV/cm normal to the film", "methods_and_checks": ["DFT in VASP at 0 K, in small ordered cells, from structures that the learned potential PET-MAD proposed. Each functional has its own relaxations. For such cells it has no check against measurements."], "members": [{"member": "−2%", "note": "Its own record lists a doubt.", "r²SCAN+rVV10": 18.4, "PBEsol": 19.9, "LDA": 18.7}, {"member": "0%", "note": "Its own record lists a doubt.", "r²SCAN+rVV10": 18.9, "PBEsol": 20.2, "LDA": 19.2}, {"member": "+2%", "note": "Its own record lists a doubt.", "r²SCAN+rVV10": 17.9, "PBEsol": 18.9, "LDA": 17.9}], "agreement": {"margin": 0.6, "all methods": {"on_each_member's_sign": {"agree": 3, "disagree": 0}, "on_each_pair's_order": {"agree": 1, "disagree": 0, "too_close_to_tell": 2}}, "PBEsol against r²SCAN+rVV10": {"on_each_member's_sign": {"agree": 3, "disagree": 0}, "on_each_pair's_order": {"agree": 1, "disagree": 0, "too_close_to_tell": 2}, "mean_difference": 1.27, "mean_absolute_difference_as_percent_of_the_mean_size": 6.9, "mean_absolute_difference_in_changes_between_members_as_percent_of_their_mean_size": 50.0}, "LDA against r²SCAN+rVV10": {"on_each_member's_sign": {"agree": 3, "disagree": 0}, "on_each_pair's_order": {"agree": 1, "disagree": 0, "too_close_to_tell": 2}, "mean_difference": 0.2, "mean_absolute_difference_as_percent_of_the_mean_size": 1.1, "mean_absolute_difference_in_changes_between_members_as_percent_of_their_mean_size": 30.0}}}, {"quantity": "the gap, in eV", "methods_and_checks": ["DFT in VASP at 0 K, in small ordered cells, from structures that the learned potential PET-MAD proposed. Each functional has its own relaxations, but for the hybrids and any G₀W₀, which are on the r²SCAN+rVV10 structures. Of the checks against measurements that bear on such cells, HSE06 passed 1 and missed none, as the members' records say."], "members": [{"member": "−2%", "note": "Its own record lists a doubt.", "r²SCAN+rVV10": 4.82, "PBEsol": 4.21, "LDA": 4.16, "HSE06": 5.91, "dielectric-dependent hybrid": 6.48}, {"member": "0%", "note": "Its own record lists a doubt.", "r²SCAN+rVV10": 4.76, "PBEsol": 4.17, "LDA": 4.17, "HSE06": 5.83, "dielectric-dependent hybrid": 6.43}, {"member": "+2%", "note": "Its own record lists a doubt.", "r²SCAN+rVV10": 4.48, "PBEsol": 3.92, "LDA": 3.91, "HSE06": 5.55, "dielectric-dependent hybrid": 6.15}], "agreement": {"margin": 0.02, "all methods": {"on_each_member's_sign": {"agree": 3, "disagree": 0}, "on_each_pair's_order": {"agree": 2, "disagree": 0, "too_close_to_tell": 1}}, "PBEsol against r²SCAN+rVV10": {"on_each_member's_sign": {"agree": 3, "disagree": 0}, "on_each_pair's_order": {"agree": 3, "disagree": 0}, "mean_difference": -0.587, "mean_absolute_difference_as_percent_of_the_mean_size": 12.5, "mean_absolute_difference_in_changes_between_members_as_percent_of_their_mean_size": 14.7}, "LDA against r²SCAN+rVV10": {"on_each_member's_sign": {"agree": 3, "disagree": 0}, "on_each_pair's_order": {"agree": 2, "disagree": 0, "too_close_to_tell": 1}, "mean_difference": -0.607, "mean_absolute_difference_as_percent_of_the_mean_size": 12.9, "mean_absolute_difference_in_changes_between_members_as_percent_of_their_mean_size": 26.5}, "HSE06 against r²SCAN+rVV10": {"on_each_member's_sign": {"agree": 3, "disagree": 0}, "on_each_pair's_order": {"agree": 3, "disagree": 0}, "mean_difference": 1.08, "mean_absolute_difference_as_percent_of_the_mean_size": 23.0, "mean_absolute_difference_in_changes_between_members_as_percent_of_their_mean_size": 5.9}, "dielectric-dependent hybrid against r²SCAN+rVV10": {"on_each_member's_sign": {"agree": 3, "disagree": 0}, "on_each_pair's_order": {"agree": 3, "disagree": 0}, "mean_difference": 1.67, "mean_absolute_difference_as_percent_of_the_mean_size": 35.6, "mean_absolute_difference_in_changes_between_members_as_percent_of_their_mean_size": 2.9}}}]}